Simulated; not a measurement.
{"formula": "BiCuIn4Se8", "space_group": "R3m", "property": "optical response and colour of a metal", "method": {"name": "r²SCAN+rVV10", "program": "dft", "known_error": "In our tests on 21 metals, its reflectance near 633 nm missed the measured one by 4 percentage points in the median, but by 19 to 28 in copper, TiN and AuAl₂, and in an earlier test by 38 in VN."}, "notes": ["The spectrum is that of independent particles, without local fields or spin–orbit coupling. The free electrons' damping isn't calculated, but taken as 0.1 eV. The transitions between bands are smeared by 0.1 eV, and their lifetimes, which would smooth peaks and dips, are left out.", "A reflectance is a flat surface's at normal incidence, and the colour is that of its mirror reflection in daylight. They and ε are means over polarisations. The film is free-standing and has that mean ε, and the sunlight is AM1.5G. The sphere is far smaller than the wavelength, and a value for a range is a mean over photon energy.", "The remaining notes are on the crystal's structure and ground state.", "r²SCAN+rVV10 puts Cu's and Ag's filled d levels too high, so such a compound's gap is typically 0.6 to 1.1 eV too narrow, and can close."], "caution": "Some of these results are doubtful; see the notes after them.", "values": {"unscreened_plasma_energy_of_free_electrons_eV": null, "polarisation_of_plasmon_and_onset": "none, as they are those of the mean ε", "lowest_plasmon_eV": null, "interband_onset_eV": null, "reflectance_percent": {"450 nm": 36, "550 nm": 34, "633 nm": 34, "650 nm": 34}, "permittivity_at_633_nm": {"ε1": 13, "ε2": 5.0}, "interband_ε2": {"0.5 eV": 2.8, "0.75 eV": 1.4, "1 eV": 1.1, "1.25 eV": 1.5, "1.5 eV": 2.5, "2 eV": 5.3, "3 eV": 8.8, "5 eV": 9.4}, "colour_CIELAB": {"L*": 65, "a*": 0, "b*": -2, "C*": 2}, "sunlight_absorbed_by_an_opaque_piece_percent": 67, "daylight_through_a_10_nm_film_percent": 47, "width_of_hyperbolic_range_eV": 0.0, "absorption_of_a_small_sphere_in_water_um2_per_um3": {"400 to 700 nm": 6.1, "700 to 1350 nm": 1.2}, "mean_interband_ε2_from_800_to_2500_nm": 1.7}, "structure": {"cell": {"a": 8.031, "c": 19.587}, "sites": [["Bi", "3a", 0, 0, 0], ["Cu", "3a", 0, 0, 0.3696], ["In", "3a", 0, 0, 0.6199], ["In", "9b", 0.1759, 0.8241, 0.8259], ["Se", "3a", 0, 0, 0.243], ["Se", "3a", 0, 0, 0.7543], ["Se", "9b", 0.1695, 0.8305, 0.0824], ["Se", "9b", 0.1732, 0.8268, 0.5702]], "relaxed_in": "r²SCAN+rVV10", "starting_structure": "a calculated one from the Alexandria database"}, "ground_state": {"method": "r²SCAN+rVV10", "program": "dft", "energy_above_hull_meV_per_atom": 32, "magnetic_order": "none"}, "notes_on_the_results": {"notes": ["In this method it is a semimetal, whose few free carriers depend on how the Fermi level is smeared. Their plasma energy comes out about 0.2 eV, which is too rough to count as a value, and the plasmon gets none either.", "Up to 8 eV, the mean ε₂ of the transitions between bands has local peaks of 3.4 at 0.4 eV and 14 at 3.9 eV. It is already over 1 at 0.3 eV, the lowest energy that is looked at, so no onset is given.", "The absorption of a small sphere of it in water has no strong, clear peak between 0.5 and 5 eV, but rises to 48 μm² per μm³ by 5 eV. The sphere's plasmon needs ε₁ near −3.5 and a small ε₂.", "From 4.74 eV to 5.34 eV, ε₁ is negative for one polarisation and positive for another. But to count as hyperbolic it has to be larger in size than ε₂ in both, and no such range is 0.05 eV wide. Within that stretch it comes nearest at 4.96 eV, where ε is 1.6 + 9.6i across c and −1.5 + 9.2i along c."]}, "run_times": {"this_property": ["r²SCAN+rVV10 single point with independent-particle optics (14 atoms, 6×6×6 k-mesh, 209 bands, k·p interpolation between the k-points): 73 s on 16 vCPUs (AMD EPYC)."]}}